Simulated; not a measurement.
{"series": "on amorphous InGaZnO₄ with 6.9 OH per nm²: HfL₄ binds at O–H and loses L as HL", "what_changes": "the ligand L", "about": "These values are gathered from the members' own records, and the series may have further members that aren't given here. A pair of members is compared in the methods that have both. The methods disagree on it if two put it in opposite orders, each by more than any stated margin, and it's otherwise too close to tell if one is within that margin. Signs are counted likewise. A percentage is null where the mean size is within the margin. Agreement between methods doesn't show that they're right.", "quantities": [{"quantity": "the barrier from the lowest earlier minimum on the surface to the saddle, in eV"}, {"quantity": "the largest rise on the whole way from the reactants to the products, any desorption included, in eV", "methods_and_checks": ["Plane-wave PAW DFT on slabs in the DFT code, with no zero-point terms. A learned potential proposed the structures, r²SCAN+rVV10 converged them, and any other method is a single point on those. This sort of step missed our check against measurements. Against 4 measured apparent activation energies, of silanes with silica's OH and of water with Al–CH₃, with zero-point terms added, r²SCAN+rVV10 was off by 0.27 eV on average (31% of their mean size), and too low in 2. On the same structures the error was 0.26 eV (30%) in HSE06-D3(BJ), 0.28 eV (33%) in rev-vdW-DF2, 0.48 eV (56%) in RPBE. Of 5 differences over 0.3 eV between those cases, r²SCAN+rVV10 had the right sign in 3, and was off by 0.45 eV (55%) on average. One reference was measured in supercritical CO₂, and one is our slope through two measured rates. No barrier of a metal precursor, or on a nitride, was checked. As a rough test of energies, one molecule's ligand exchanges in r²SCAN+rVV10 released this share of a whole cycle's measured heat, which includes the film's condensation: 72% for Al₂O₃. RPBE has no dispersion term, so can put a state that dispersion binds, as it does a large adsorbed molecule, far too high. The methods' agreement is therefore also counted without it."], "members": [{"member": "Cl", "note": "It lies at whichever site of one amorphous patch its own search chose, so a difference from another member can be that of their sites.", "r²SCAN+rVV10": 1.31, "HSE06-D3(BJ)": 1.31, "rev-vdW-DF2": 1.1, "RPBE": 0.81, "ωB97M-V": 1.38}, {"member": "NMe₂", "note": "Its own record lists a doubt. Its largest rise ends at a product far above its lowest. It lies at whichever site of one amorphous patch its own search chose, so a difference from another member can be that of their sites.", "HSE06-D3(BJ)": 0.57, "rev-vdW-DF2": 0.56, "RPBE": 1.48}]}, {"quantity": "the saddle's energy from the gas, in eV"}, {"quantity": "the adsorption energy, in eV"}, {"quantity": "the reaction energy, in eV", "methods_and_checks": ["Plane-wave PAW DFT on slabs in the DFT code, with no zero-point terms. A learned potential proposed the structures, r²SCAN+rVV10 converged them, and any other method is a single point on those. This sort of step missed our check against measurements. Against 4 measured apparent activation energies, of silanes with silica's OH and of water with Al–CH₃, with zero-point terms added, r²SCAN+rVV10 was off by 0.27 eV on average (31% of their mean size), and too low in 2. On the same structures the error was 0.26 eV (30%) in HSE06-D3(BJ), 0.28 eV (33%) in rev-vdW-DF2, 0.48 eV (56%) in RPBE. Of 5 differences over 0.3 eV between those cases, r²SCAN+rVV10 had the right sign in 3, and was off by 0.45 eV (55%) on average. One reference was measured in supercritical CO₂, and one is our slope through two measured rates. No barrier of a metal precursor, or on a nitride, was checked. As a rough test of energies, one molecule's ligand exchanges in r²SCAN+rVV10 released this share of a whole cycle's measured heat, which includes the film's condensation: 72% for Al₂O₃. RPBE has no dispersion term, so can put a state that dispersion binds, as it does a large adsorbed molecule, far too high. The methods' agreement is therefore also counted without it."], "members": [{"member": "Cl", "note": "It lies at whichever site of one amorphous patch its own search chose, so a difference from another member can be that of their sites.", "r²SCAN+rVV10": -1.44, "HSE06-D3(BJ)": -1.51, "rev-vdW-DF2": -1.16, "RPBE": -0.2, "ωB97M-V": -1.53}, {"member": "NMe₂", "note": "Its own record lists a doubt. Its largest rise ends at a product far above its lowest. It lies at whichever site of one amorphous patch its own search chose, so a difference from another member can be that of their sites.", "r²SCAN+rVV10": -2.84, "HSE06-D3(BJ)": -2.79, "rev-vdW-DF2": -2.5, "RPBE": -1.1}], "agreement": {"margin": 0.03, "all methods but RPBE": {"on_each_member's_sign": {"agree": 2, "disagree": 0}, "on_each_pair's_order": {"agree": 1, "disagree": 0}}, "all methods": {"on_each_member's_sign": {"agree": 2, "disagree": 0}, "on_each_pair's_order": {"agree": 1, "disagree": 0}}, "HSE06-D3(BJ) against r²SCAN+rVV10": {"on_each_member's_sign": {"agree": 2, "disagree": 0}, "on_each_pair's_order": {"agree": 1, "disagree": 0}, "mean_difference": -0.01, "mean_absolute_difference_as_percent_of_the_mean_size": 2.8, "mean_absolute_difference_in_changes_between_members_as_percent_of_their_mean_size": 8.6}, "rev-vdW-DF2 against r²SCAN+rVV10": {"on_each_member's_sign": {"agree": 2, "disagree": 0}, "on_each_pair's_order": {"agree": 1, "disagree": 0}, "mean_difference": 0.31, "mean_absolute_difference_as_percent_of_the_mean_size": 14.5, "mean_absolute_difference_in_changes_between_members_as_percent_of_their_mean_size": 4.3}, "RPBE against r²SCAN+rVV10": {"on_each_member's_sign": {"agree": 2, "disagree": 0}, "on_each_pair's_order": {"agree": 1, "disagree": 0}, "mean_difference": 1.49, "mean_absolute_difference_as_percent_of_the_mean_size": 69.6, "mean_absolute_difference_in_changes_between_members_as_percent_of_their_mean_size": 35.7}}}]}